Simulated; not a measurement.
{"material": "Nb(110) on LaAlO₃(11−20) (rhombohedral perovskite structure)", "family": "metal films on oxides and halides", "design": {"metal": "Nb(110)", "substrate": "LaAlO3(11-20)"}, "interface": "Nb(110) on LaAlO₃(11−20) (rhombohedral perovskite structure)", "metal_structure": "bcc", "model": "A clean film on a clean face, at 0 K. It is strained to a common cell with at least six of its atoms to a layer, and never to a smaller one or a multiple of that, even where the two lattices match, so it usually meets the face at many different sites. The work of adhesion is the work to part them, or twice the metal's surface energy if that is less. The contact angle follows from it by the Young–Dupré equation.", "method": "r²SCAN+rVV10 with PAW at 450 eV, in the DFT code. The learned potential PET-MAD searched for the face's reconstruction and the film's placing, and DFT relaxed the lowest that it found, with the ceramic's lower half held and the film's outer layers rigid. There is no dipole correction. Each material's crystal and surface energy, and an insulator's band edges, were calculated once beforehand, and aren't among this design's timed runs.", "check_against_measurements": {"summary": "The work of adhesion was compared with published wetting, mostly read at second hand (Harding 1970, Ogino 1973, Li 1992, Gladkikh 2015, and others). Nearly all is of liquid drops, whose works were divided by 0.78, the median ratio of the liquids' measured tensions to the calculated surface energies. On 46 pairs, changes were 0.73 J/m² off, against 0.84 for predicting none, but changes of substrate alone were no better than predicting none, and Fe, Co and Ni on silica came out about 1 J/m² too low. So the least change is supported only for a change of metal. A single contact angle, fitted to all pairs, does better, at 0.60. Pairs that reacted in the laboratory were left out, though some are allowed here, such as Ti on MgO. The angle was not scored, and the height and the barrier are unchecked. Three pairs that were found later, on Y₂O₃ and BaTiO₃, were missed by 0.4 to 0.6 J/m², and leave those figures nearly as they are. Only 16 of the listed crystals were compared, so the rest are unchecked, as are films of Sb, Bi and compounds.", "properties": {"work of adhesion": {"bar": "missed, with an error in a change of 0.73 J/m² where at most 0.45 was allowed, and 73% of signs right where 80% were needed", "least_change_taken_as_resolved": "0.8 J/m²"}}, "failed": {"a work of adhesion's change between two substrates": "an error in a change of 0.68 J/m², against a bar of 0.45 and 0.60 for predicting no change"}}, "caution": "Some of these results are doubtful; see the notes after them.", "work_of_adhesion_J_per_m2": 1.95, "work_to_part_J_per_m2": 1.95, "work_to_part_before_sides_relax_J_per_m2": 2.86, "work_to_part_by_PET_MAD_J_per_m2": 1.55, "given_back_as_sides_relax_J_per_m2": {"film": 0.18, "ceramic": 0.74}, "contact_angle_degrees": 102, "metal_surface_energy_J_per_m2": 2.48, "ceramic_surface_energy_mean_of_both_faces_J_per_m2": 1.86, "first_layer_above_highest_ceramic_atom_angstrom": 1.62, "first_layer_to_nearest_ceramic_atom": {"Nb–O": {"least_angstrom": 2.14, "mean_angstrom": 2.34, "film_atoms": 11, "film_atoms_near_the_least": 10, "near_means_within_angstrom": 0.35}, "Nb–La": {"least_angstrom": 3.15, "mean_angstrom": 3.5, "film_atoms": 11, "film_atoms_near_the_least": 7, "near_means_within_angstrom": 0.35}, "Nb–Al": {"least_angstrom": 3.01, "mean_angstrom": 3.49, "film_atoms": 11, "film_atoms_near_the_least": 6, "near_means_within_angstrom": 0.35}}, "in_the_top_angstrom_of_a_cell_of_the_bare_face": "3 O and 2 La", "area_angstrom2": 80.8, "film_principal_strains": [-0.0205, -0.0231], "angle_as_laid_between_film_shortest_in_plane_bond_and_face_shortest_repeat_degrees": 29.5, "k_mesh": [5, 2, 1], "electron_barrier_with_HSE06_edges_eV": 1.19, "ceramic_HSE06_gap_on_its_mesh_eV": 5.29, "barrier_range_over_the_middle_atoms_eV": 0.31, "barrier_definition": "The bulk's HSE06 conduction edge, lined up on the electrostatic potential at the slab's middle atoms, less the slab's r²SCAN+rVV10 Fermi level. The range is the span of those atoms' line-ups. That span is between single sites of a thin, relaxed slab, and isn't the mean's error. In 173 test designs the innermost atoms alone moved the mean by at most about 0.25 eV.", "bulk_HSE06_and_r2SCAN_edges_seconds_on_16_CPUs": 36, "crystals": ["LaAlO₃ is indexed in R-3c, with a = 5.353 Å, c = 13.077 Å, as DFT relaxed it. It started from the Crystallography Open Database's entry 1521190, which PET-MAD relaxed first."], "structure_relaxed_by_PET_MAD": {"cell_angstrom": [[-0.014, 5.344, 0.0], [-15.127, 0.0, 0.0], [0.0, 0.0, 30.088]], "elements": ["O", "O", "O", "O", "O", "O", "La", "La", "La", "La", "Al", "Al", "Al", "Al", "O", "O", "O", "O", "O", "O", "O", "O", "O", "O", "O", "O", "La", "La", "La", "La", "Al", "Al", "Al", "Al", "O", "O", "O", "O", "O", "O", "O", "O", "O", "O", "O", "O", "La", "La", "La", "La", "Al", "Al", "Al", "Al", "O", "O", "O", "O", "O", "O", "O", "O", "O", "O", "O", "O", "La", "La", "La", "La", "Al", "Al", "Al", "Al", "O", "O", "O", "O", "O", "O", "Nb", "Nb", "Nb", "Nb", "Nb", "Nb", "Nb", "Nb", "Nb", "Nb", "Nb", "Nb", "Nb", "Nb", "Nb", "Nb", "Nb", "Nb", "Nb", "Nb", "Nb", "Nb", "Nb", "Nb", "Nb", "Nb", "Nb", "Nb", "Nb", "Nb", "Nb", "Nb", "Nb", "Nb", "Nb", "Nb", "Nb", "Nb", "Nb", "Nb", "Nb", "Nb", "Nb", "Nb"], "positions_angstrom": [[-3.806, 1.671, 5.5], [-11.37, 1.671, 5.5], [-7.553, 3.668, 5.5], [-15.117, 3.668, 5.5], [-1.905, 5.341, 6.412], [-9.469, 5.341, 6.412], [-1.898, 2.67, 6.418], [-9.462, 2.67, 6.418], [-5.68, 2.669, 6.457], [-13.243, 2.669, 6.457], [-0.032, 5.124, 6.594], [-7.596, 5.124, 6.594], [-3.764, 0.216, 6.594], [-11.328, 0.216, 6.594], [-5.687, 5.342, 6.539], [-13.251, 5.342, 6.539], [-3.74, 3.911, 7.615], [-11.304, 3.911, 7.615], [-0.057, 1.429, 7.616], [-7.62, 1.429, 7.616], [-0.078, 4.144, 8.091], [-7.641, 4.144, 8.091], [-3.719, 1.197, 8.091], [-11.282, 1.197, 8.091], [-5.68, 2.671, 9.063], [-13.244, 2.671, 9.063], [-5.687, 5.342, 9.209], [-13.25, 5.342, 9.209], [-1.904, 5.342, 9.22], [-9.468, 5.342, 9.22], [-3.802, 2.677, 9.187], [-11.365, 2.677, 9.187], [-15.122, 2.665, 9.187], [-7.558, 2.665, 9.187], [-1.898, 2.671, 9.292], [-9.462, 2.671, 9.292], [-7.461, 1.261, 10.464], [-15.025, 1.261, 10.464], [-3.898, 4.082, 10.464], [-11.462, 4.082, 10.464], [-7.468, 3.933, 10.614], [-15.032, 3.933, 10.614], [-3.891, 1.41, 10.614], [-11.455, 1.41, 10.614], [-1.904, 5.341, 11.783], [-9.469, 5.341, 11.801], [-1.899, 2.672, 11.819], [-9.462, 2.674, 11.856], [-5.694, 2.655, 11.811], [-13.234, 2.692, 11.808], [-15.154, 5.357, 11.886], [-7.563, 5.337, 11.86], [-3.768, -0.015, 11.884], [-11.361, 0.006, 11.86], [-5.676, 5.348, 11.972], [-13.261, 5.333, 11.972], [-3.769, 3.842, 13.088], [-11.288, 3.954, 13.129], [-0.024, 1.498, 13.089], [-7.635, 1.384, 13.133], [-3.694, 1.182, 13.424], [-11.341, 1.284, 13.351], [-0.099, 4.155, 13.422], [-7.582, 4.051, 13.345], [-5.708, 2.513, 14.597], [-13.21, 2.818, 14.601], [-5.703, 5.264, 14.448], [-13.236, 5.421, 14.45], [-1.906, 5.345, 14.82], [-9.466, 5.344, 14.499], [-3.811, 2.669, 14.519], [-11.315, 2.733, 14.574], [0.018, 2.671, 14.52], [-7.606, 2.608, 14.58], [-1.896, 2.666, 14.814], [-9.461, 2.67, 14.539], [-7.519, 0.989, 15.811], [-15.025, 1.256, 15.716], [-3.896, 4.078, 15.719], [-11.404, 4.346, 15.808], [-6.061, 7.466, 17.084], [-4.566, 5.083, 17.455], [-3.238, 7.942, 17.311], [-8.824, 6.872, 17.504], [-7.369, 4.557, 17.346], [-11.567, 6.11, 17.346], [-10.11, 3.798, 17.498], [-14.377, 5.582, 17.452], [-12.891, 8.546, 17.075], [-17.031, 5.332, 17.912], [-15.712, 8.071, 17.308], [-5.393, 8.807, 19.744], [-4.009, 6.398, 19.861], [-2.642, 3.871, 19.871], [-8.077, 8.284, 19.8], [-6.726, 5.878, 19.77], [-10.871, 7.735, 19.798], [-9.468, 5.337, 19.83], [-13.556, 7.213, 19.744], [-12.207, 4.798, 19.766], [-16.291, 6.807, 19.869], [-14.924, 4.28, 19.863], [-6.033, 7.282, 22.258], [-4.652, 4.854, 22.258], [-3.284, 7.768, 22.258], [-8.782, 6.797, 22.258], [-7.401, 4.368, 22.258], [-11.532, 6.311, 22.258], [-10.15, 3.882, 22.258], [-14.281, 5.825, 22.258], [-12.913, 8.74, 22.258], [-17.03, 5.339, 22.258], [-15.662, 8.254, 22.258], [-5.349, 8.74, 24.588], [-3.968, 6.311, 24.588], [-2.586, 3.882, 24.588], [-8.098, 8.254, 24.588], [-6.717, 5.825, 24.588], [-10.848, 7.768, 24.588], [-9.466, 5.339, 24.588], [-13.597, 7.282, 24.588], [-12.215, 4.854, 24.588], [-16.346, 6.797, 24.588], [-14.965, 4.368, 24.588]]}, "structure_relaxed_by_DFT": {"cell_angstrom": [[-0.014, 5.344, 0.0], [-15.127, 0.0, 0.0], [0.0, 0.0, 30.088]], "elements": ["O", "O", "O", "O", "O", "O", "La", "La", "La", "La", "Al", "Al", "Al", "Al", "O", "O", "O", "O", "O", "O", "O", "O", "O", "O", "O", "O", "La", "La", "La", "La", "Al", "Al", "Al", "Al", "O", "O", "O", "O", "O", "O", "O", "O", "O", "O", "O", "O", "La", "La", "La", "La", "Al", "Al", "Al", "Al", "O", "O", "O", "O", "O", "O", "O", "O", "O", "O", "O", "O", "La", "La", "La", "La", "Al", "Al", "Al", "Al", "O", "O", "O", "O", "O", "O", "Nb", "Nb", "Nb", "Nb", "Nb", "Nb", "Nb", "Nb", "Nb", "Nb", "Nb", "Nb", "Nb", "Nb", "Nb", "Nb", "Nb", "Nb", "Nb", "Nb", "Nb", "Nb", "Nb", "Nb", "Nb", "Nb", "Nb", "Nb", "Nb", "Nb", "Nb", "Nb", "Nb", "Nb", "Nb", "Nb", "Nb", "Nb", "Nb", "Nb", "Nb", "Nb", "Nb", "Nb"], "positions_angstrom": [[-3.806, 1.671, 5.5], [-11.37, 1.671, 5.5], [-7.553, 3.668, 5.5], [-15.117, 3.668, 5.5], [-1.905, 5.341, 6.412], [-9.469, 5.341, 6.412], [-1.898, 2.67, 6.418], [-9.462, 2.67, 6.418], [-5.68, 2.669, 6.457], [-13.243, 2.669, 6.457], [-0.032, 5.124, 6.594], [-7.596, 5.124, 6.594], [-3.764, 0.216, 6.594], [-11.328, 0.216, 6.594], [-5.687, 5.342, 6.539], [-13.251, 5.342, 6.539], [-3.74, 3.911, 7.615], [-11.304, 3.911, 7.615], [-0.057, 1.429, 7.616], [-7.62, 1.429, 7.616], [-0.078, 4.144, 8.091], [-7.641, 4.144, 8.091], [-3.719, 1.197, 8.091], [-11.282, 1.197, 8.091], [-5.68, 2.671, 9.063], [-13.244, 2.671, 9.063], [-5.687, 5.342, 9.209], [-13.25, 5.342, 9.209], [-1.904, 5.342, 9.22], [-9.468, 5.342, 9.22], [-3.802, 2.677, 9.187], [-11.365, 2.677, 9.187], [-15.122, 2.665, 9.187], [-7.558, 2.665, 9.187], [-1.898, 2.671, 9.292], [-9.462, 2.671, 9.292], [-7.461, 1.261, 10.464], [-15.025, 1.261, 10.464], [-3.898, 4.082, 10.464], [-11.462, 4.082, 10.464], [-7.468, 3.933, 10.614], [-15.032, 3.933, 10.614], [-3.891, 1.41, 10.614], [-11.455, 1.41, 10.614], [-1.904, 5.344, 11.772], [-9.468, 5.344, 11.753], [-1.898, 2.672, 11.867], [-9.461, 2.671, 11.899], [-5.704, 2.653, 11.853], [-13.218, 2.69, 11.853], [-15.129, 5.348, 11.872], [-7.572, 5.334, 11.875], [-3.794, -0.004, 11.872], [-11.35, 0.009, 11.875], [-5.697, 5.36, 11.964], [-13.24, 5.327, 11.964], [-3.784, 3.888, 13.067], [-11.255, 3.95, 13.14], [-0.011, 1.456, 13.066], [-7.667, 1.393, 13.14], [-3.72, 1.181, 13.369], [-11.302, 1.269, 13.344], [-0.075, 4.163, 13.369], [-7.621, 4.074, 13.344], [-5.688, 2.559, 14.435], [-13.234, 2.784, 14.434], [-5.696, 5.267, 14.495], [-13.24, 5.419, 14.495], [-1.904, 5.344, 14.627], [-9.468, 5.343, 14.538], [-3.792, 2.688, 14.453], [-11.34, 2.741, 14.592], [-0.003, 2.655, 14.453], [-7.582, 2.602, 14.593], [-1.898, 2.671, 14.475], [-9.461, 2.671, 14.604], [-7.473, 1.041, 15.84], [-15.088, 1.351, 15.747], [-3.833, 3.99, 15.75], [-11.45, 4.302, 15.84], [-6.086, 7.465, 17.291], [-4.535, 5.033, 17.484], [-3.281, 7.885, 17.417], [-8.825, 6.871, 17.516], [-7.388, 4.567, 17.426], [-11.549, 6.118, 17.426], [-10.112, 3.814, 17.516], [-14.405, 5.649, 17.483], [-12.866, 8.563, 17.29], [-17.033, 5.339, 17.78], [-15.671, 8.138, 17.417], [-5.377, 8.804, 19.821], [-4.004, 6.382, 19.891], [-2.619, 3.898, 19.882], [-8.094, 8.292, 19.85], [-6.726, 5.896, 19.825], [-10.858, 7.735, 19.85], [-9.469, 5.342, 19.861], [-13.574, 7.222, 19.821], [-12.212, 4.787, 19.824], [-16.319, 6.784, 19.882], [-14.933, 4.301, 19.891], [-6.036, 7.285, 22.252], [-4.654, 4.856, 22.252], [-3.286, 7.771, 22.252], [-8.785, 6.799, 22.252], [-7.403, 4.37, 22.252], [-11.534, 6.313, 22.252], [-10.153, 3.884, 22.252], [-14.283, 5.828, 22.252], [-12.915, 8.742, 22.252], [-17.032, 5.342, 22.252], [-15.665, 8.256, 22.252], [-5.352, 8.742, 24.583], [-3.97, 6.313, 24.583], [-2.589, 3.884, 24.583], [-8.101, 8.256, 24.583], [-6.72, 5.828, 24.583], [-10.85, 7.771, 24.583], [-9.469, 5.342, 24.583], [-13.599, 7.285, 24.583], [-12.218, 4.856, 24.583], [-16.349, 6.799, 24.583], [-14.967, 4.37, 24.583]]}, "notes_on_the_results": {"warnings": ["The ceramic's top, from which the height is taken, is at its highest O, and 0.26 Å above the bare face's. Of the atoms in its outer 1 Å, 4 of 6 O have risen by 0.17 to 0.26 Å, 2 of 2 Al have risen by 0.11 Å, 1 of 6 O has sunk by 0.19 Å and 3 of 4 La have sunk by 0.12 to 0.13 Å. The rest have kept their heights within 0.1 Å."]}, "run_times": ["search of a film's placings with PET-MAD (124 atoms): 103 s on 16 vCPUs (AMD EPYC).", "r²SCAN+rVV10 relaxation of a slab, 5 runs (44 to 124 atoms): 57 to 455 s each on 16 vCPUs (AMD EPYC).", "r²SCAN+rVV10 levels of a slab (124 atoms): 165 s on 16 vCPUs (Intel Xeon)."]}